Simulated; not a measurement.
{"material": "amorphous Sn₆₄Ga₂₇Mg₉ oxide", "family": "amorphous oxide semiconductors", "design": {"base": "Sn", "second": "Mg", "second_percent": 9, "third": "Ga", "third_percent": 27, "fourth": null, "fourth_percent": 0}, "nominal_atomic_percent": {"Ga": 9.73, "Mg": 3.24, "O": 63.96, "Sn": 23.06}, "method": "One cell of this glass, which learned potentials quenched from the melt and DFT then relaxed. One cell's values scatter about the glass's. Springs kept the hot anions from pairing. So fast a quench leaves more disorder than a real glass has, and the composition may really crystallise or unmix. VASP then calculated the cells in r²SCAN+rVV10 at one k-point, without spin. A cell counts as relaxed if no force is over 0.15 eV/Å. A learned potential proposes how the ions follow a strain or a field, and directions in which it slides are pinned. That can leave one cell's modulus a fifth too high. The moduli are Voigt's averages, an upper bound. Neighbours are counted within 1.32 times the cation's usual distance to its three nearest anions, and their means are over the cations. The mean bond length averages each kind of bond's median. The formation energy is from the elements' crystals and molecules, whose runs had their own cutoff and k-meshes, with no correction. The electrons' responses are plain r²SCAN's. ε∞ is from our DFT code, by perturbation theory on a 3×3×3 mesh, with the cells as VASP had relaxed them. The ions' part of κ is VASP's, with Born charges from a finite field at one k-point. The spectrum is VASP's, of independent electrons on a 3×3×3 mesh, with the empty bands raised by HSE06's shift. Tauc's line is fitted where α is 30,000 to 200,000 per cm, and no gap is given where it ends well below the cells' lowest transitions. The index is at 633 nm, from our DFT code's ε∞, with that spectrum's dispersion.", "check_against_measurements": {"summary": "Against measurements on dense films and bulk glasses of oxides and oxynitrides, this method's mean error, and its root-mean-square error in a change, were: density 1% low and 5% (45 cases); Young's modulus 18% low and 21% (29 cases); index 1% high and 3% (34 cases); dielectric constant κ 3% low and 37% (76 cases); Tauc gap 13% low and 23% (31 cases, and 1 with no value). Over amorphous materials of all sorts, they were 1% high and 2% for 50 bond lengths, and 1% high and 13% for 53 coordination numbers. No formation energy or thermal conductivity was compared. Those cases had ε∞ from VASP's finite field at one k-point, so the index and κ with our DFT code's ε∞ haven't been compared with measurements.", "properties": {"density": {"bar": "met", "least_change_taken_as_resolved": "12%"}, "Young's modulus": {"bar": "missed, with an error in a change of 21% (23% among films), against a bar of 11% and 64% for predicting no change", "least_change_taken_as_resolved": "26%"}, "refractive index": {"bar": "missed, with an error in a change of 4.1% among films, against a bar of 3.5% and 19% for predicting no change", "least_change_taken_as_resolved": "7%"}, "dielectric constant κ": {"bar": "missed, with an error in a change of 37% (45% among films), against a bar of 15% and 90% for predicting no change", "least_change_taken_as_resolved": "57%"}, "mean bond length": {"bar": "missed, with an error in a change of 2.7% among films, against a bar of 2% and 22% for predicting no change", "least_change_taken_as_resolved": "4%"}, "mean coordination number": {"bar": "missed, with an error in a change of 13% (15% among films), against a bar of 10% and 69% for predicting no change", "least_change_taken_as_resolved": "17%"}}}, "atoms_in_the_cell": {"Ga": 10, "Mg": 3, "O": 64, "Sn": 23}, "density_g_per_cm3": 6.094, "youngs_modulus_gpa": 142.419, "mean_coordination": 5.556, "mean_bond_length_angstrom": 2.033, "formation_energy_ev_per_atom": -1.896, "static_dielectric_constant": 12.798, "refractive_index": 2.046, "bulk_modulus_gpa": 129.943, "shear_modulus_gpa": 54.056, "electronic_dielectric_constant": 4.023, "hse06_gap_between_levels_at_gamma_ev": 2.639, "failures": [], "structure_from_the_learned_potential": {"cubic_cell_side_angstrom": 10.739, "positions_angstrom": {"Ga": [[2.303, 6.375, 4.272], [0.736, 4.635, 9.839], [8.23, 5.736, 3.835], [1.894, 2.378, 8.39], [8.808, 3.418, 5.996], [0.14, 1.139, 1.105], [9.752, 8.562, 0.957], [1.21, 9.135, 2.803], [0.267, 5.838, 1.659], [4.869, 1.932, 7.751]], "Mg": [[0.24, 5.55, 6.818], [6.881, 8.639, 5.479], [0.801, 0.216, 5.706]], "O": [[5.141, 9.155, 2.727], [5.879, 4.861, 7.744], [0.815, 6.781, 5.337], [8.425, 4.234, 7.864], [3.226, 5.262, 5.707], [5.047, 3.024, 9.518], [6.051, 7.991, 0.771], [0.187, 8.522, 10.083], [5.844, 10.479, 10.65], [3.002, 0.832, 0.359], [10.312, 4.354, 0.532], [10.715, 10.18, 1.718], [7.309, 4.558, 0.038], [10.498, 1.418, 4.314], [7.172, 0.437, 3.056], [0.28, 3.468, 8.409], [6.729, 1.746, 7.948], [9.179, 6.742, 0.918], [4.962, 5.722, 0.69], [9.411, 1.903, 6.905], [4.564, 1.107, 3.247], [2.359, 10.641, 2.87], [7.766, 4.856, 5.391], [8.52, 9.135, 2.455], [6.929, 5.92, 2.501], [3.289, 3.045, 7.393], [4.034, 6.049, 3.146], [1.116, 2.45, 1.929], [5.174, 9.63, 5.511], [2.691, 10.423, 5.683], [9.355, 4.426, 2.955], [1.071, 0.927, 7.666], [0.414, 7.668, 2.014], [9.383, 6.824, 7.008], [8.455, 10.006, 5.269], [8.359, 2.436, 10.127], [7.051, 9.564, 7.379], [4.858, 8.794, 8.82], [2.329, 2.634, 4.149], [9.26, 1.639, 1.851], [8.176, 9.309, 10.729], [10.524, 4.04, 5.546], [1.256, 5.138, 3.145], [3.959, 0.455, 8.325], [0.117, 9.377, 6.835], [3.931, 3.46, 1.5], [4.964, 1.843, 5.839], [0.073, 9.513, 4.253], [0.883, 6.043, 8.614], [2.317, 9.254, 8.827], [2.207, 3.372, 9.949], [6.784, 3.121, 2.294], [7.728, 1.99, 5.231], [8.402, 7.422, 4.556], [3.228, 7.683, 6.699], [9.132, 0.026, 8.553], [3.581, 6.023, 9.059], [1.769, 5.83, 0.347], [0.347, 0.998, 10.059], [5.227, 3.779, 4.232], [3.153, 8.399, 0.42], [7.261, 7.021, 9.147], [6.082, 7.07, 6.393], [2.75, 8.15, 3.479]], "Sn": [[5.343, 4.624, 2.434], [3.817, 4.42, 10.367], [7.584, 6.003, 7.183], [9.786, 1.949, 8.842], [4.4, 6.199, 7.187], [6.813, 9.785, 1.593], [10.051, 8.103, 5.532], [4.263, 7.536, 1.847], [9.231, 0.046, 3.461], [6.839, 9.049, 9.262], [8.57, 3.425, 1.269], [3.819, 9.516, 7.101], [0.322, 9.985, 8.705], [3.852, 10.035, 4.074], [7.302, 6.492, 0.423], [3.65, 3.313, 5.414], [6.942, 3.499, 9.044], [6.222, 1.983, 3.981], [7.978, 0.499, 6.805], [1.945, 7.361, 9.708], [2.995, 1.752, 2.135], [0.401, 3.333, 3.755], [3.882, 10.128, 10.138]]}}, "structure_relaxed_by_dft": {"cubic_cell_side_angstrom": 10.723, "positions_angstrom": {"Ga": [[2.316, 6.365, 4.266], [0.728, 4.618, 9.82], [8.22, 5.729, 3.829], [1.89, 2.347, 8.394], [8.798, 3.409, 5.994], [0.153, 1.134, 1.09], [9.744, 8.544, 0.951], [1.216, 9.121, 2.794], [0.258, 5.81, 1.66], [4.856, 1.94, 7.748]], "Mg": [[0.255, 5.541, 6.81], [6.87, 8.628, 5.448], [0.794, 0.22, 5.689]], "O": [[5.146, 9.139, 2.733], [5.864, 4.846, 7.729], [0.819, 6.766, 5.323], [8.412, 4.216, 7.863], [3.222, 5.257, 5.706], [5.029, 3.027, 9.514], [6.044, 7.984, 0.764], [0.187, 8.508, 10.067], [5.821, 10.477, 10.646], [2.975, 0.83, 0.359], [10.283, 4.332, 0.525], [10.707, 10.156, 1.701], [7.287, 4.549, 0.041], [10.479, 1.421, 4.306], [7.16, 0.44, 3.05], [0.278, 3.454, 8.384], [6.722, 1.744, 7.938], [9.169, 6.72, 0.907], [4.946, 5.726, 0.694], [9.415, 1.882, 6.888], [4.565, 1.106, 3.226], [2.353, 10.638, 2.869], [7.749, 4.849, 5.389], [8.504, 9.113, 2.445], [6.917, 5.916, 2.493], [3.276, 3.052, 7.389], [4.045, 6.051, 3.162], [1.111, 2.457, 1.927], [5.175, 9.636, 5.511], [2.682, 10.409, 5.667], [9.347, 4.418, 2.949], [1.091, 0.9, 7.635], [0.424, 7.641, 2.01], [9.373, 6.806, 6.998], [8.437, 9.997, 5.254], [8.33, 2.421, 10.12], [7.04, 9.542, 7.364], [4.849, 8.776, 8.805], [2.327, 2.629, 4.154], [9.244, 1.622, 1.841], [8.167, 9.306, 10.703], [10.515, 4.037, 5.54], [1.267, 5.12, 3.138], [3.944, 0.461, 8.323], [0.101, 9.361, 6.822], [3.921, 3.461, 1.504], [4.953, 1.825, 5.83], [0.07, 9.499, 4.243], [0.88, 6.041, 8.602], [2.314, 9.237, 8.808], [2.2, 3.355, 9.946], [6.774, 3.121, 2.297], [7.714, 1.991, 5.223], [8.389, 7.418, 4.545], [3.227, 7.683, 6.664], [9.113, 0.017, 8.547], [3.579, 6.028, 9.043], [1.788, 5.808, 0.35], [0.36, 1.006, 10.022], [5.212, 3.776, 4.232], [3.146, 8.392, 0.428], [7.252, 7.007, 9.127], [6.074, 7.062, 6.378], [2.757, 8.143, 3.471]], "Sn": [[5.333, 4.621, 2.436], [3.791, 4.428, 10.362], [7.574, 5.993, 7.177], [9.752, 1.952, 8.83], [4.396, 6.202, 7.175], [6.804, 9.778, 1.588], [10.041, 8.084, 5.521], [4.258, 7.532, 1.85], [9.217, 0.047, 3.449], [6.822, 9.033, 9.247], [8.55, 3.409, 1.27], [3.809, 9.514, 7.088], [0.321, 9.971, 8.685], [3.852, 10.028, 4.067], [7.29, 6.481, 0.418], [3.645, 3.308, 5.417], [6.92, 3.495, 9.036], [6.208, 1.984, 3.979], [7.965, 0.494, 6.793], [1.94, 7.353, 9.701], [2.987, 1.757, 2.134], [0.406, 3.325, 3.752], [3.868, 10.116, 10.123]]}}, "run_times": ["r²SCAN response to a field in our DFT code, 4 runs (100 to 102 atoms): 27 to 33 s each on one H100."]}